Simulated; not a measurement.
{"formula": "Sc5Ge3", "space_group": "I4/mcm", "property": "magnetic ground state among collinear orders", "method": {"name": "r²SCAN", "program": "dft", "known_error": "On metals with no moment on V to Ni or in an f shell in our tests, it told rightly whether a magnet has a net moment or is an antiferromagnet in 4 of 7, gave moments to 7 of 18 that have no magnetic order, and made weak magnets' moments several times too large. Its competing phases and elements may have used any of our builds. Put on one zero, their energies agreed within 0.13 meV per atom in nine of ten, but about one magnetic run in fifty ended in another state."}, "notes": ["The moments are spins alone, and a site's is that within a sphere whose radius is about 0.4 of its atom's shortest bond.", "A label such as Sc1 counts that element's sites, in the structure's order.", "The polarisation is averaged over about 0.1 eV."], "caution": "Some of these results are doubtful; see the notes after them.", "structure": {"cell": {"a": 7.21, "c": 12.445}, "sites": [["Sc", "4c", 0, 0, 0], ["Sc", "16l", 0.1601, 0.6601, 0.147], ["Ge", "4a", 0, 0, 0.25], ["Ge", "8h", 0.3586, 0.8586, 0]], "relaxed_in": "r²SCAN", "starting_structure": "a calculated one from the Alexandria database"}, "values": {"magnetic_order": "ferromagnetic", "kind_of_order_is_decided_in_this_method": false, "net_moment_μB_per_formula_unit": 1.03, "magnetisation_T": 0.074, "site_moments_μB": {"Sc1": 0.08, "Sc2": 0.13, "Ge1": -0.05}, "spin_polarisation_at_fermi_level_percent": 63, "list_of_orders": [{"order": "parallel spins", "energy_meV_per_magnetic_atom": 0}, {"order": "no moments", "energy_meV_per_magnetic_atom": 8.9}]}, "ground_state": {"method": "r²SCAN", "program": "dft", "energy_above_hull_meV_per_atom": 90}, "notes_on_the_results": {"notes": ["By their coarse meshes of k-points, the list's energies can be several meV off.", "The crystal lies 90 meV per atom above another structure of this formula, one from the Materials Project in space group P6_3/mcm.", "The magnetic order is undecided, since a rougher run with opposed spins, which are slight within the atomic spheres, ended near or below parallel spins and wasn't followed up. The values are for the lowest of the other states. DFT often gives a metal weak moments that the real one lacks, so this one's may not be real.", "No state is clearly lower than this one, of those found from seven collinear starts. The list's distances and energies, per Sc, are from rougher runs with fewer k-points, on the structure relaxed from parallel spins. With the two compared states relaxed and with the full k-points, the best other state lies 8.4 meV per Sc higher. One rougher run, whose opposed spins are slight within the atomic spheres, ended 0.3 meV per Sc below parallel spins, and isn't counted among the other states. So parallel spins may lead by less or not at all."]}}